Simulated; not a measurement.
{"material": "amorphous SiO₂/largely crystalline HfO₂ with an oxide layer of 50% P and 50% Y", "family": "dipole layers between amorphous silica and largely crystalline hafnia", "design": {"dopant": "P", "codopant": "Y", "share": 50}, "added_cations_1e14_per_cm2": {"P": 3.63, "Y": 3.63}, "method": "Learned potentials made this structure. NEP89 quenched the two films, and PET-MAD relaxed them, and then, with every mass set to 25 u, melted the middle of the stack at 5000 K, held it at 3200 K for 4.5 ps, cooled it to 1400 K in 9 ps and then to 100 K, and relaxed it. r²SCAN at 500 eV (PAW, Γ point, dipole correction) then relaxed it for up to 12 steps, towards 0.12 eV/Å. Atoms tagged 0 stayed where the potentials put them, and those tagged 2 moved as one body. A threshold shift is the vacuum step of a blank, which is the same stack with a layer of HfO₂, less this stack's. In trials with P alone, no chain of bonds joined the silica to the hafnia in 3 of 16 cells. The shift of such a cell is that of two separate faces with the oxide between them, and not of a bonded gate stack.", "check_against_measurements": "This method missed its check: for six elements, differences between mean shifts were 0.32 V off, where 0.25 was allowed and predicting no change gives 0.44. That supports a large change's direction, and not its size. The other quantities are unchecked. No measured shift was compared for P. Measured with Y alone, in other stacks: −0.14 V for 0.1 nm of its oxide, and −0.22 V for 0.7 nm (Zheng et al., IEEE Transactions on Electron Devices, 2022).", "limits": "There is no silicon channel, gate metal or fixed charge, and the layer was put at the interface by hand. The potentials have no explicit long-range electrostatics. PET-MAD's energies favour large dipoles more than r²SCAN's do, so it probably exaggerates differences between layers. The slab's free faces can set its gap.", "note": "This is one small glass. Its step scatters by about 0.8 V from glass to glass, so only the mean of many is a prediction. A state's shares are as the DFT code divides it among the atoms, and another division would give other shares.", "caution": "Some of these results are doubtful; see the notes after them.", "zero_of_the_shifts": "The blank only adds HfO₂ to HfO₂, which should shift nothing, yet its vacuum step lies 0.26 ± 0.05 V from that of the stack with no layer, for an unknown cause. So the zero of these shifts is unsure by about that much, and those from the blank were mostly more negative than the measured ones.", "threshold_shift_of_all_cells_V": {"mean": -0.352, "standard_error": 0.103, "cells": 126, "mean_from_the_stack_with_no_layer": -0.091}, "r2SCAN": {"vacuum_step_hafnia_less_silica_eV": -1.446, "slab_gap_eV": 4.232, "highest_filled_state_shares": {"O": 0.95, "Si": 0.0, "Hf": 0.05, "P": 0.0, "Y": 0.0}, "lowest_empty_state_shares": {"O": 0.39, "Si": 0.0, "Hf": 0.61, "P": 0.0, "Y": 0.0}, "threshold_shift_V": -0.345, "largest_force_left_eV_per_angstrom": 0.108, "dopants": {"P": {"effective_coordination_number": 3.99, "oxygen_bond_angstrom": 1.537, "share_of_its_oxygens_on_Si": 0.06, "share_of_its_oxygens_on_Hf": 0.62}, "Y": {"effective_coordination_number": 4.45, "oxygen_bond_angstrom": 2.226, "share_of_its_oxygens_on_Si": 0.17, "share_of_its_oxygens_on_Hf": 0.56}}, "Si_O_Si_bridges": 45, "oxygens_on_one_Si": 6, "O_O_bonds": 0}, "structure_from_the_learned_potentials": {"cell_angstrom": [10.5, 10.5, 30.0], "elements": "O O Si O Si O Si O O O O Si O Si O O Si O O O O O O Si O O O O Si O O O Si Si Si O O Si O O Si O Si O O Si Si O O Si O Si Si O Si Si O O O O O O O O O O O Si O O Si Si Hf O O Hf O Hf Hf O O O O O O Hf O Hf O O O O O Hf Hf O Hf Hf O O Hf Hf O O Hf Hf Hf O O Hf O Hf O O O O O O Hf Hf O O O Hf O Hf O O O O O O O O O O O O Hf O O O Hf Hf O O O O O P Y O O Y O O O O P O O P P Y Y O O O", "tags": "111000110001001010101111110011110111101001001100010100001011100110110101222222112212222211212222122111211211212111222212121211211121111121121121111111111111111111111111", "positions_angstrom": [[8.254, 4.442, 10.423], [5.774, 5.259, 10.22], [2.444, 7.584, 11.204], [10.055, 2.446, 9.091], [4.059, 4.326, 6.141], [10.076, 6.903, 7.933], [4.617, 3.386, 13.826], [8.363, 8.96, 12.173], [9.13, 8.247, 6.054], [6.52, 6.773, 7.896], [8.006, 0.011, 5.986], [5.326, 6.669, 10.886], [5.602, 4.932, 6.075], [1.937, 6.441, 5.833], [1.482, 7.404, 9.873], [5.473, 0.71, 6.724], [9.306, 4.718, 11.593], [7.048, 4.171, 8.128], [10.074, 6.0, 14.815], [9.766, 10.467, 7.839], [8.862, 0.35, 10.277], [5.462, 7.94, 9.874], [4.65, 0.73, 11.142], [3.879, 10.131, 12.095], [6.421, 2.68, 10.388], [1.686, 7.249, 12.572], [3.003, 5.303, 5.295], [2.064, 6.485, 7.458], [9.113, 10.361, 11.784], [9.156, 3.66, 12.821], [1.703, 3.532, 8.913], [4.877, 9.467, 13.128], [3.913, 1.186, 6.568], [8.03, 7.456, 11.578], [6.841, 4.124, 9.75], [4.583, 3.094, 12.268], [3.051, 9.102, 11.15], [9.46, 9.825, 6.349], [9.099, 6.291, 11.981], [7.665, 1.368, 8.181], [1.809, 9.397, 6.09], [8.045, 7.682, 9.949], [6.841, 5.403, 7.072], [6.835, 9.361, 8.1], [6.5, 7.02, 12.02], [0.683, 3.084, 10.042], [6.793, 7.977, 8.955], [0.389, 10.054, 5.565], [3.007, 0.001, 5.858], [4.934, 2.296, 10.913], [3.948, 2.685, 5.849], [3.15, 3.047, 8.474], [1.074, 7.456, 8.294], [0.328, 6.162, 5.528], [9.141, 1.09, 8.855], [9.542, 6.713, 6.406], [0.506, 1.75, 13.562], [3.537, 4.511, 7.622], [4.024, 2.979, 9.792], [2.216, 4.925, 16.072], [0.247, 4.368, 10.921], [3.166, 1.264, 8.013], [1.465, 8.93, 7.653], [1.323, 1.958, 11.031], [3.77, 6.58, 11.265], [2.218, 7.992, 5.328], [0.228, 10.213, 11.977], [9.395, 2.246, 13.602], [8.254, 5.712, 6.293], [2.626, 0.456, 12.878], [6.946, 0.243, 7.23], [1.21, 0.97, 12.295], [9.778, 8.933, 24.268], [2.774, 2.436, 22.699], [8.023, 4.84, 24.694], [8.027, 1.026, 23.179], [9.772, 2.438, 22.696], [4.525, 1.026, 23.182], [6.364, 7.42, 20.534], [6.89, 2.679, 16.912], [2.774, 7.684, 22.682], [1.026, 10.078, 24.7], [3.728, 0.449, 15.705], [8.029, 10.082, 24.7], [9.776, 5.156, 22.88], [6.277, 8.935, 24.272], [6.275, 10.41, 22.89], [1.028, 6.271, 23.162], [5.429, 7.842, 16.127], [8.095, 6.551, 20.972], [4.523, 10.081, 24.705], [2.244, 8.907, 20.221], [9.781, 7.684, 22.68], [2.776, 3.689, 24.28], [6.275, 3.692, 24.275], [8.024, 2.396, 24.651], [2.68, 4.079, 20.944], [9.774, 3.69, 24.278], [9.777, 10.41, 22.884], [6.8, 0.174, 15.856], [1.612, 0.082, 19.558], [6.18, 4.257, 15.951], [4.527, 2.394, 24.656], [7.813, 3.89, 20.434], [5.28, 1.225, 16.551], [1.026, 1.025, 23.178], [9.507, 2.844, 20.201], [2.726, 4.962, 19.193], [1.026, 7.635, 24.638], [8.532, 10.176, 19.985], [1.026, 4.834, 24.696], [10.009, 6.71, 20.128], [10.426, 0.715, 20.357], [1.445, 10.092, 17.732], [6.276, 5.157, 22.874], [8.029, 7.642, 24.633], [6.271, 2.437, 22.695], [2.778, 5.154, 22.882], [2.752, 7.066, 19.667], [8.027, 6.275, 23.16], [9.697, 8.612, 19.282], [4.527, 4.838, 24.696], [6.978, 9.214, 20.603], [2.776, 8.932, 24.27], [1.251, 6.167, 21.05], [8.546, 1.378, 16.84], [1.022, 2.391, 24.652], [4.453, 6.688, 20.884], [6.26, 7.449, 18.512], [7.819, 0.351, 18.395], [6.278, 7.687, 22.681], [0.942, 6.924, 18.459], [9.796, 4.966, 19.326], [5.362, 5.575, 17.204], [7.977, 1.394, 21.017], [9.667, 2.495, 18.222], [4.53, 7.641, 24.633], [4.94, 0.898, 20.901], [6.271, 2.826, 20.7], [2.776, 10.409, 22.886], [0.989, 3.238, 20.338], [4.594, 3.8, 21.078], [4.526, 6.273, 23.161], [0.001, 8.593, 17.254], [9.07, 7.252, 16.71], [4.559, 0.069, 18.38], [3.016, 3.252, 14.359], [7.869, 5.286, 15.71], [3.827, 7.392, 17.995], [8.745, 6.514, 15.385], [1.588, 6.66, 14.574], [5.582, 2.444, 14.714], [5.115, 4.846, 14.288], [6.388, 8.985, 14.564], [1.697, 2.552, 16.451], [9.804, 10.31, 16.392], [8.005, 7.47, 14.466], [1.24, 8.45, 15.64], [4.458, 1.132, 19.455], [2.975, 1.604, 19.606], [5.351, 2.276, 18.921], [5.227, 7.089, 17.429], [2.778, 3.494, 15.899], [0.914, 4.359, 18.091], [1.658, 0.294, 15.609], [4.108, 3.263, 16.628], [9.026, 2.359, 15.122], [8.611, 1.024, 12.816]]}, "structure_after_r2SCAN": {"cell_angstrom": [10.5, 10.5, 30.0], "elements": "O O Si O Si O Si O O O O Si O Si O O Si O O O O O O Si O O O O Si O O O Si Si Si O O Si O O Si O Si O O Si Si O O Si O Si Si O Si Si O O O O O O O O O O O Si O O Si Si Hf O O Hf O Hf Hf O O O O O O Hf O Hf O O O O O Hf Hf O Hf Hf O O Hf Hf O O Hf Hf Hf O O Hf O Hf O O O O O O Hf Hf O O O Hf O Hf O O O O O O O O O O O O Hf O O O Hf Hf O O O O O P Y O O Y O O O O P O O P P Y Y O O O", "tags": "111000110001001010101111110011110111101001001100010100001011100110110101222222112212222211212222122111211211212111222212121211211121111121121121111111111111111111111111", "positions_angstrom": [[8.222, 4.578, 10.383], [5.71, 5.302, 10.192], [2.439, 7.687, 11.199], [10.055, 2.446, 9.091], [4.059, 4.326, 6.141], [10.076, 6.903, 7.933], [4.479, 3.65, 13.807], [8.354, 9.018, 12.132], [9.13, 8.247, 6.054], [6.52, 6.773, 7.896], [8.006, 0.011, 5.986], [5.302, 6.716, 10.883], [5.602, 4.932, 6.075], [1.937, 6.441, 5.833], [1.488, 7.453, 9.869], [5.473, 0.71, 6.724], [9.311, 4.818, 11.52], [7.048, 4.171, 8.128], [9.944, 6.349, 14.862], [9.766, 10.467, 7.839], [8.846, 0.383, 10.279], [5.455, 7.973, 9.859], [4.646, 0.84, 11.209], [3.834, 10.239, 12.11], [6.413, 2.772, 10.462], [1.654, 7.425, 12.565], [3.003, 5.303, 5.295], [2.064, 6.485, 7.458], [9.091, 10.42, 11.789], [9.184, 3.712, 12.7], [1.698, 3.518, 8.874], [4.805, 9.582, 13.17], [3.913, 1.186, 6.568], [8.014, 7.51, 11.57], [6.811, 4.19, 9.752], [4.476, 3.243, 12.272], [3.048, 9.208, 11.134], [9.46, 9.825, 6.349], [9.106, 6.367, 11.988], [7.665, 1.368, 8.181], [1.809, 9.397, 6.09], [8.048, 7.701, 9.938], [6.841, 5.403, 7.072], [6.835, 9.361, 8.1], [6.499, 7.038, 11.99], [0.664, 3.145, 10.013], [6.793, 7.977, 8.955], [0.389, 10.054, 5.565], [3.007, 0.001, 5.858], [4.912, 2.404, 10.962], [3.948, 2.685, 5.849], [3.153, 3.045, 8.464], [1.074, 7.456, 8.294], [0.328, 6.162, 5.528], [9.141, 1.09, 8.855], [9.542, 6.713, 6.406], [0.437, 1.822, 13.597], [3.537, 4.511, 7.622], [4.032, 3.0, 9.773], [2.063, 5.284, 16.008], [0.233, 4.49, 10.802], [3.166, 1.264, 8.013], [1.465, 8.93, 7.653], [1.275, 2.072, 11.074], [3.75, 6.675, 11.282], [2.218, 7.992, 5.328], [0.204, 10.296, 11.992], [9.329, 2.348, 13.564], [8.254, 5.712, 6.293], [2.582, 0.562, 12.889], [6.946, 0.243, 7.23], [1.163, 1.063, 12.317], [9.537, 9.437, 24.232], [2.533, 2.94, 22.663], [7.782, 5.344, 24.658], [7.785, 1.53, 23.143], [9.531, 2.942, 22.66], [4.284, 1.53, 23.146], [6.129, 7.892, 20.515], [6.743, 3.11, 16.907], [2.533, 8.188, 22.646], [0.785, 10.582, 24.664], [3.6, 0.843, 15.759], [7.788, 10.586, 24.664], [9.535, 5.66, 22.844], [6.035, 9.439, 24.236], [6.033, 10.915, 22.854], [0.786, 6.776, 23.126], [5.265, 8.216, 16.11], [7.861, 7.025, 20.938], [4.281, 10.585, 24.669], [2.006, 9.34, 20.173], [9.54, 8.188, 22.644], [2.535, 4.193, 24.244], [6.034, 4.196, 24.24], [7.782, 2.9, 24.615], [2.462, 4.545, 20.926], [9.533, 4.194, 24.242], [9.536, 10.914, 22.848], [6.637, 0.573, 15.928], [1.385, 0.521, 19.537], [5.991, 4.644, 15.918], [4.286, 2.898, 24.62], [7.572, 4.321, 20.347], [5.129, 1.623, 16.634], [0.785, 1.529, 23.142], [9.305, 3.294, 20.17], [2.48, 5.404, 19.166], [0.784, 8.14, 24.602], [8.313, 10.619, 19.97], [0.785, 5.338, 24.66], [9.769, 7.144, 20.072], [10.203, 1.158, 20.34], [1.197, 10.518, 17.721], [6.035, 5.661, 22.838], [7.787, 8.146, 24.597], [6.03, 2.941, 22.659], [2.536, 5.658, 22.846], [2.522, 7.507, 19.612], [7.785, 6.779, 23.124], [9.464, 9.055, 19.236], [4.286, 5.342, 24.66], [6.736, 9.684, 20.563], [2.534, 9.437, 24.234], [1.009, 6.65, 21.014], [8.379, 1.793, 16.824], [0.78, 2.895, 24.617], [4.205, 7.156, 20.849], [6.06, 7.86, 18.497], [7.602, 0.843, 18.41], [6.037, 8.191, 22.645], [0.724, 7.348, 18.422], [9.609, 5.378, 19.32], [5.193, 5.966, 17.191], [7.755, 1.851, 20.995], [9.522, 2.928, 18.185], [4.288, 8.145, 24.597], [4.682, 1.348, 20.908], [6.048, 3.252, 20.629], [2.534, 10.913, 22.85], [0.781, 3.675, 20.351], [4.374, 4.236, 20.982], [4.285, 6.777, 23.125], [-0.213, 8.998, 17.225], [8.879, 7.593, 16.727], [4.298, 0.375, 18.457], [2.875, 3.54, 14.347], [7.706, 5.63, 15.667], [3.63, 7.781, 17.944], [8.599, 6.854, 15.394], [1.456, 7.038, 14.596], [5.436, 2.766, 14.758], [4.967, 5.136, 14.205], [6.316, 9.369, 14.641], [1.531, 2.928, 16.439], [9.55, 10.666, 16.385], [7.886, 7.82, 14.464], [1.057, 8.852, 15.63], [4.215, 1.498, 19.455], [2.751, 2.029, 19.566], [5.139, 2.589, 18.851], [5.042, 7.477, 17.413], [2.619, 3.846, 15.872], [0.704, 4.778, 18.038], [1.544, 0.647, 15.621], [3.942, 3.663, 16.622], [8.886, 2.611, 15.043], [8.567, 1.081, 12.822]]}, "notes_on_the_results": {"known_limit": "The melt's height was fixed by an assumed volume for each oxide, mostly near its crystal's, so the added thickness largely repeats that input, and says little about which volumes suit a glass. Also, the blank's own HfO₂ opens about two Si–O–Si bridges a cell, and leaves about four more oxygens on one Si, so a gain in bridges against the blank needn't mean that a layer makes any. "}, "run_times": ["melt and quench of 2 cells with the learned potential PET-MAD, 64 runs (168 atoms): 2,067 to 4,628 s each on 4 vCPUs (AMD EPYC, Intel Xeon).", "r²SCAN relaxation, 128 runs (168 atoms): 126 to 1,154 s each on 16 vCPUs (AMD EPYC, Intel Xeon).", "HSE06 single point, 4 runs (168 atoms): 426 to 1,003 s each on 16 vCPUs (AMD EPYC, Intel Xeon)."]}